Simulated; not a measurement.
{"material": "amorphous Si₀.₈Be₀.₂O₁.₈ on GaAs", "family": "amorphous insulators on silicon, germanium and other cubic channels", "design": {"channel": "GaAs", "host": "Si", "guest": "Be", "share": 0.2, "nitrogen": 0}, "what": "band alignment of amorphous Si₀.₈Be₀.₂O₁.₈ and GaAs(001), as the mean of 10 stacks", "method": "A stack is periodic, with two abrupt interfaces on GaAs(001), and has no native oxide, interlayer, hydrogen or fixed charge. Both of the channel's faces end in Ga. The insulator has just enough extra anions to take the electrons of the faces' cut bonds. The insulator was melted and quenched between the faces by the learned potential PET-MAD, with every mass set to 25 u, under restraints that keep the channel whole, its back bonds free of anions, the anions apart and the film unpolarised. Then r²SCAN relaxed it for up to about eight steps at one k-point, with the channel's inner planes held, and lined up the two sides by the potentials at their atoms. The insulator's edges are medians over 6 cells of the glass alone, which PET-MAD quenched and r²SCAN relaxed. They are from PBE0 with 1/ε∞ of exact exchange, in one snapshot of PET-MAD's zero-point and 300 K vibrations. The channel's edges are HSE06's at r²SCAN's lattice, with the valence edge raised as spin–orbit coupling raises r²SCAN's. The code is our DFT code, but for the channel's lattice and spin–orbit shift and the glass's ε∞, which are VASP's. The optical permittivity is from r²SCAN in VASP.", "check_against_measurements": {"summary": "This method failed its check, against internal photoemission from one group on 12 channels and photoemission from seven groups on silicon. Between channels, a change in the insulator's conduction edge over the channel's valence edge was 0.68 eV off (root mean square), where 0.5 was allowed and predicting no change gives 0.70. A change of insulator was 0.69 eV off for electrons, against 0.64, and 0.87 for holes, against 0.92. Without silica, both were about twice as far off as predicting no change. Against internal photoemission, the conduction edges of insulators other than silica lay 0.5 eV too low on silicon, on average, and 0.5 eV too high on germanium. Barriers for holes were 0.7 eV too high on average, and Al₂O₃'s and HfO₂'s on silicon 0.9 to 2.3 eV too high. Nine of the alloy channels weren't compared, SiGe among them. The channel's gap, which the barrier for electrons subtracts, is unchecked, as are the density, the permittivity and the bonds.", "properties": {}}, "caveats": ["The potential feels no long-range field, and it sets where the ions near the interface end up, and so the interface's dipole. Melting eight pairs again in r²SCAN moved their mean barriers by up to 0.7 eV, and the standard errors leave that out.", "A stack has a gap if r²SCAN gives it over 0.3 eV at its one k-point. The others are averaged in, and the mean is unsound if they are the majority.", "By our own rule, a cell is partly crystallised if its cations' strongest Bragg peak is over half a perfect crystal's. Glassy ones have 0.15 to 0.4 of it, and some lie between.", "The hybrid's gaps of these glasses can miss those of real films by about 2 eV either way. Silica's is 9.9 eV against a measured 8.9 (Afanas'ev and Stesmans, 2000)."], "percent_of_stacks_with_a_gap": 90.0, "channel_gap_ev": 1.231, "values": {"electron_barrier_ev": 4.207, "hole_barrier_ev": 3.854, "insulator_gap_ev": 9.293, "density_g_cm3": 2.295, "optical_permittivity": 2.217}, "standard_errors_of_sampling": {"electron_barrier_ev": 0.202, "hole_barrier_ev": 0.202, "insulator_gap_ev": 0.07, "density_g_cm3": 0.032, "optical_permittivity": 0.019}, "standard_deviation_between_stacks_ev": 0.62, "with_the_glass_edges_from": {"r2scan": {"electron_barrier_ev": 3.136, "hole_barrier_ev": 1.265}, "hse06": {"electron_barrier_ev": 3.371, "hole_barrier_ev": 2.135}, "dielectric_dependent_pbe0_at_rest": {"electron_barrier_ev": 4.428, "hole_barrier_ev": 3.955}}, "partly_crystallised_but_counted_with_the_rest": {"stacks": "0 of 10", "cells_of_the_glass": "0 of 6"}, "definitions": "The barrier for holes is the channel's valence edge less the insulator's, and that for electrons is the insulator's conduction edge less the channel's. By our own rule, the glass's valence edge passes over one filled level for every 20 anions, which in oxides usually puts it 0.2 to 0.7 eV under the highest, and with nitrogen can put it further. Its conduction edge passes over up to as many empty levels that are spread over fewer than ten atoms.", "run_times": ["r²SCAN and HSE06 on the channel's crystal in our DFT code (8 atoms): 46 s on 16 vCPUs (Intel Xeon).", "melt, quench and vibrations of the glass with PET-MAD, 6 runs (126 atoms): 2,245 to 2,468 s each on 4 vCPUs (AMD EPYC).", "r²SCAN relaxation of the glass in our DFT code, 6 runs (126 atoms): 110 to 371 s each on 16 vCPUs (AMD EPYC).", "levels of the glass in our DFT code, once with HSE06 and twice with dielectric-dependent PBE0, 6 runs (126 atoms): 200 to 376 s each on 16 vCPUs (AMD EPYC, Intel Xeon).", "melt and quench of the insulator on the channel with PET-MAD, 10 runs (254 atoms): 1,290 to 2,238 s each on 16 vCPUs (AMD EPYC).", "r²SCAN relaxation of the stack in our DFT code, 10 runs (254 atoms): 212 to 750 s each on 16 vCPUs (AMD EPYC, Intel Xeon)."]}